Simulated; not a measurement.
{"formula": "La5Pb3P", "space_group": "P6_3/mcm", "property": "Seebeck coefficient against doping and temperature", "of": {"carriers": "holes"}, "method": {"name": "Boltzmann equation at a constant relaxation time, on HSE06's bands with spin–orbit coupling, as our own script fitted them to its levels and r²SCAN's", "program": "The DFT code and BoltzTraP2 26.3.1", "known_error": "In our tests on five undoped semimetals at 300 K, it had the wrong sign in two, and missed the measured coefficients by 8 to 79 μV/K, while it gave another, Fe₂VAl, a false gap of about 1 eV. In later tests with the DFT code on ScAs and WSi₂, whose bands overlap by over 1 eV, it had the right signs, and missed their small coefficients by up to 7 μV/K. In our tests on 16 doped crystals with gaps under 1 eV in r²SCAN, it missed 66 measured coefficients by 20 μV/K in the median, and nine in ten by under 70."}, "notes": ["BoltzTraP2 interpolated the bands from 111 k-points that symmetry leaves distinct, and misses further points near the edges by about 3 meV.", "Each mass is that of one parabolic band with as many holes and the same conductivity or Seebeck coefficient. Those are of the holes alone, and count the undoped crystal's own among them.", "The values without an axis are for grains of all orientations side by side.", "While one sign of carrier conducts, the coefficient depends on how the relaxation time changes with energy, and not on its length. The second set of values has scattering in proportion to the density of states, which in doped crystals missed measurements by more, nearly always falling short, and sometimes had the wrong sign.", "Doping only moves the Fermi level in the static crystal's bands, which is crude at 10²¹ per cm³. Phonon drag and polarons are left out, and whether the crystal can be so doped or so heated isn't calculated."], "caution": "Some of these results are doubtful; see the notes after them.", "structure": {"cell": {"a": 9.646, "c": 7.359}, "sites": [["La", "4d", "1/3", "2/3", 0], ["La", "6g", 0.2368, 0, 0.25], ["Pb", "6g", 0.5979, 0, 0.25], ["P", "2b", 0, 0, 0]], "relaxed_in": "r²SCAN", "starting_structure": "a calculated one from the Materials Project"}, "values": {"net_doping_per_cm3": [1e+18, 1e+19, 1e+20, 1e+21], "seebeck_coefficient_microvolt_per_K": {"300 K": [-64, -39, 113, 25], "600 K": [-30, -26, 16, 53], "900 K": [-29, -27, -12, 55]}, "seebeck_coefficient_with_scattering_by_density_of_states_microvolt_per_K": {"300 K": [-5, -2, 35, -12], "600 K": [16, 17, 28, -6], "900 K": [10, 10, 13, 1]}, "seebeck_coefficient_by_axis_microvolt_per_K": {"a": {"300 K": [-123, -106, 59, 33], "600 K": [-76, -73, -36, 63], "900 K": [-58, -57, -43, 55]}, "c": {"300 K": [50, 78, 161, 19], "600 K": [28, 33, 72, 45], "900 K": [5, 7, 22, 54]}}, "conductivity_over_relaxation_time_1e18_per_ohm_m_s": {"300 K": [2.7, 2.6, 3.6, 20], "600 K": [7.4, 7.4, 7.4, 17], "900 K": [11, 11, 11, 15]}, "conductivity_over_relaxation_time_by_axis_1e18_per_ohm_m_s": {"a": {"300 K": [2.7, 2.5, 2.5, 12], "600 K": [6.3, 6.2, 5.8, 11], "900 K": [9.3, 9.2, 8.9, 10]}, "c": {"300 K": [2.7, 2.9, 5.8, 36], "600 K": [9.7, 9.7, 11, 30], "900 K": [16, 16, 16, 25]}}, "undoped_seebeck_coefficient_microvolt_per_K": {"300 K": -66, "600 K": -31, "900 K": -29}, "undoped_seebeck_coefficient_with_scattering_by_density_of_states_microvolt_per_K": {"300 K": -5, "600 K": 16, "900 K": 10}, "undoped_seebeck_coefficient_by_axis_microvolt_per_K": {"a": {"300 K": -124, "600 K": -76, "900 K": -58}, "c": {"300 K": 47, "600 K": 28, "900 K": 5}}, "undoped_conductivity_over_relaxation_time_1e18_per_ohm_m_s": {"300 K": 2.7, "600 K": 7.4, "900 K": 11}, "undoped_conductivity_over_relaxation_time_by_axis_1e18_per_ohm_m_s": {"a": {"300 K": 2.7, "600 K": 6.3, "900 K": 9.3}, "c": {"300 K": 2.7, "600 K": 9.7, "900 K": 16}}, "undoped_carriers_of_each_sign_per_cm3": {"300 K": 3e+19, "600 K": 1.3e+20, "900 K": 2.8e+20}, "fermi_level_below_the_valence_band_top_eV": {"300 K": [0.01, 0.01, 0.05, 0.22], "600 K": [0.02, 0.02, 0.04, 0.2], "900 K": [0.02, 0.02, 0.04, 0.16]}, "conductivity_mass_in_electron_masses": {"300 K": [0.86, 0.87, 0.94, 1.4], "600 K": [1.1, 1.1, 1.1, 1.7], "900 K": [1.6, 1.6, 1.6, 2.1]}, "seebeck_mass_in_electron_masses": {"300 K": [1.7, 1.7, 1.8, 0.83], "600 K": [1.4, 1.4, 1.4, 0.99], "900 K": [1.3, 1.3, 1.3, 1.1]}, "highest_power_factor_over_relaxation_time_1e10_W_per_m_K2_s": {"300 K": 7.8, "600 K": 6.8, "900 K": 4.5}, "doping_at_that_power_factor_per_cm3": {"300 K": 2e+20, "600 K": 5e+20, "900 K": 1e+21}, "seebeck_coefficient_at_that_power_factor_microvolt_per_K": {"300 K": 110, "600 K": 74, "900 K": 55}, "gap_of_these_bands_eV": 0.0}, "ground_state": {"method": "r²SCAN", "program": "dft", "energy_above_hull_meV_per_atom": 0, "magnetic_order": "none"}, "notes_on_the_results": {"notes": ["The bands are r²SCAN's, corrected by a fit to HSE06's own levels at 46 k-points. Near the edges the fit misses a point that is left out of it by about 16 meV, on average.", "The bands have next to no gap or overlap, against next to no gap or overlap in r²SCAN with spin–orbit coupling. A narrow gap or an overlap can change much with the method, and these results with it. HSE06 places f bands only roughly, so these results would be unreliable if the narrow f bands of La lay near a band edge, which this calculation doesn't tell.", "Within 0.3 eV of their top, the valence bands have maxima at a point near k = (0, 0, 0.08) (2 valleys), at a point near k = (0.27, 0, 0) (6 valleys, 0.04 eV lower), at a point near k = (0, 0, 0.15) (2 valleys, 0.12 eV lower) and at K (2 valleys, 0.24 eV lower). Here k is in the reciprocal axes of the conventional cell. Near the valence band's top the fit misses one of HSE06's own levels by 29 meV, so a valley there may be only the fit's, and the holes' masses and coefficients may be well off. Valleys with a barrier of under 15 meV between them count as one.", "If the real crystal has a gap, even HSE06 may leave it too narrow or closed, since the structure was relaxed without one, which can move the bonds that set it.", "The undoped crystal's own electrons and holes change the coefficient by 10 μV/K or more up to 10²⁰ per cm³ at 300 K, up to 10²⁰ at 600 K and up to 10²¹ at 900 K, and the second set's often at heavier doping and lower temperature too. Those values, of which some even have their sign reversed, hang on the gap, and on giving electrons and holes the same relaxation time.", "The undoped values hang on the gap, and the coefficient above all on the assumption that electrons and holes have the same relaxation time. At 600 and 900 K the two sets disagree even in its sign, so the bands alone don't settle it.", "The highest power factor is sought among the dopings of 10¹⁷ to 10²¹ per cm³ that give the coefficient the carriers' own sign, and leave the Fermi level within 0.5 eV of the gap. At 900 K it is still rising at one of those limits. At 600 and 900 K its coefficient is under 100 μV/K in size, so the carriers' own conduction of heat would leave a poor thermoelectric.", "The remaining notes are on the crystal's structure and ground state.", "The ground state's bands, in r²SCAN, touch or overlap only slightly, and that functional can close a real gap.", "Spin–orbit coupling takes the ground state's density of states at the Fermi level from 0.16 to 0.19 per eV per atom."]}, "run_times": {"this_property": ["r²SCAN+SOC single point with band energies, 6 runs (18 atoms, 150 k-points): from 39 s (bands at 4 k-points) to 4.8 min (bands at 51 k-points) on 16 vCPUs (Intel Xeon), summing to 15 min.", "Gaussian-process model of a hybrid's correction to the bands, 4 runs: 1 to 2 s each on 4 vCPUs (AMD EPYC), summing to 6 s.", "HSE06+SOC single point with band energies, 7 runs (18 atoms, 12 k-points, bands at 6 k-points, light settings): 2.4 to 6.0 min each on 32 vCPUs, summing to 32 min.", "BoltzTraP2, band interpolation and Boltzmann transport (18 atoms, 17 bands, 111 irreducible k-points): 3 s on 4 vCPUs (AMD EPYC).", "BoltzTraP2, band interpolation and search for valleys (18 atoms, 17 bands, 111 irreducible k-points): 2 s on 4 vCPUs (AMD EPYC).", "Together these used 21 vCPU-hours."]}}